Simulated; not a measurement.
{"formula": "HoMn12", "space_group": "I-4m2", "property": "orbital make-up of the electronic states", "method": {"name": "r²SCAN, with Löwdin's projections of the states", "program": "our DFT code", "known_error": "In our tests on 61 crystals, our DFT code and VASP agreed within 0.05 eV on a centre and 1 point on a share nine times in ten, but another choice of orbitals often changes a share by 10 to 60% of itself, and typically moves a centre by 0.1 eV, or by 0.3 for an early metal's d and 0.7 for a metal's p."}, "notes": ["Our DFT code projects the states on free atoms' orbitals, made orthogonal by Löwdin's method, and our own script averages over energy, so counts and shares are approximate.", "A shell's centre is the mean energy of the middle 80% of its filled states, over all its element's atoms, and its marks are the means around their 10% and 90% points. Its count includes its share of the bonds, so a formally empty shell has one too.", "Energies are from the Fermi level, and states are counted down to −12 eV, or −17 for Ho 5d. A shell may have gaps between its marks, so its centre is a mean and needn't be a level. Weight in a distant band can pull a mark far out, and the centre too.", "Densities of states are of both spins, and are converged to about 5%, except beside narrow peaks and in dips. Those at the Fermi level are averaged over about 0.1 eV, so beside a steep edge they take in its tail.", "The rest of the states lies in shells that aren't named, such as most elements' outer s, or in no orbital, as between the atoms. Most metals' empty p shells aren't projected on, so their neighbours' counts and shares take in part of that weight.", "The d shell of Ho is wide enough to take in part of the neighbours' states, so its weight in the filled states and at the Fermi level can be too high.", "The remaining notes are on the crystal's structure and ground state.", "Ho is calculated as trivalent, with its 4f electrons held in the core, so their moment and levels are left out. Its PAW file is pslibrary's, regenerated with an added f projector that was set by agreement with VASP.", "r²SCAN can give a metal moments that are too large, or that the real one lacks, and can choose the wrong order.", "r²SCAN's large moments on Mn made several metals' volumes over 5% too large in our tests."], "caution": "The crystal's structure or ground state is in some doubt; see the notes after the results.", "values": {"filled_shells": {"Ho 5d": {"electrons_per_atom": 2.4, "centre_eV": -2.28, "lower_mark_eV": -4.8, "upper_mark_eV": -0.5}, "Mn 3d": {"electrons_per_atom": 5.6, "centre_eV": -3.38, "lower_mark_eV": -4.6, "upper_mark_eV": -1.4}}, "states_at_the_fermi_level_per_eV_per_atom": 0.35, "mean_states_per_eV_per_atom_in_ranges_from_the_fermi_level": {"−1.5 to 0 eV": 0.65, "−0.3 to 0 eV": 0.42, "0 to 0.3 eV": 0.69, "0 to 1.5 eV": 1.28}, "shares_at_the_fermi_level_percent": {"Mn 3d": 70, "Ho 5d": 11, "the rest": 19}, "states_at_the_fermi_level_per_eV_per_atom_of_its_element": {"Ho 5d": 0.5, "Mn 3d": 0.27}}, "structure": {"cell": {"a": 9.043, "c": 5.031}, "sites": [["Ho", "2a", 0, 0, 0], ["Mn", "8h", 0.2463, 0.7463, 0.25], ["Mn", "8i", 0.2235, 0, 0.5275], ["Mn", "8i", 0.3516, 0, 0.036]], "relaxed_in": "r²SCAN", "starting_structure": "a calculated one from the Materials Project"}, "ground_state": {"method": "r²SCAN", "program": "our DFT code", "energy_above_hull_meV_per_atom": 14, "magnetic_order_without_4f_moments": "antiferromagnetic", "kind_of_order_is_decided_in_this_method": false}, "notes_on_the_results": {"notes": ["Within 1.5 eV of the Fermi level the density of states, per eV and atom and averaged over about 0.1 eV, is highest (2.30) at +0.60 eV. Within 1.5 eV of the Fermi level it is lowest (0.35) at the Fermi level.", "The remaining notes are on the crystal's structure and ground state.", "The crystal's relaxation began in space group I4/mmm with 13 atoms in the primitive cell, and didn't keep that symmetry.", "The magnetic order is undecided, since the runs disagree on how the lowest states rank.", "Against the structure on which the magnetic orders were first compared, the lowest one's relaxation strains the crystal by up to 1.9% and shifts atoms by up to 0.18 Å."]}, "run_times": {"this_property": ["Our DFT code, r²SCAN single point with density of states (26 atoms, 112 k-points, 832-point k-mesh for the density of states, spin-polarised): 3.4 min on 16 vCPUs (AMD EPYC)."]}}